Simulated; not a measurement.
{"about": "The threshold displacement energy is the least kinetic energy that one atom of a crystal has to be given for a defect to be left behind. It decides which ions and electrons damage the crystal in plasma etching, ion implantation and electron microscopy, and it depends strongly on the direction of the kick.", "case": "Ge, bonded to 4 Ge, in Ge (diamond structure), kicked in one direction (random direction 2, along [−1 0.19 0], 47° from pointing at a bonded neighbour)", "series": ["Displacing Ge, bonded to 4 Ge, in Ge (diamond structure), as the kick's direction (indexed in cubic axes) changes", "Displacing an atom A, bonded to 4 A, in crystals A of the diamond structure, with the kick's direction fixed (random direction 2, along [−1 0.19 0], 47° from pointing at a bonded neighbour), as the crystal changes"], "method": "Born–Oppenheimer molecular dynamics in r²SCAN, in VASP (plane waves to 300 eV, the PAW files Ge, one mean-value k-point, no spin, and Gaussian smearing of 0.1 eV), in a cell of 144 atoms at the lattice constants of r²SCAN. One atom of the relaxed crystal is given the kick, and our own velocity Verlet integrator moves the atoms on VASP's forces. Friction on the half of the atoms that lie farthest from the kick stands in for the rest of the crystal. A trajectory ends once every atom is back on a site of its own element, though not necessarily its first one, or once the damage has stopped changing. What is left is then relaxed, and counts as damage if an atom is still out of place and the cell lies over 0.5 eV above the perfect one. The kick is raised in strides of 20%, or more while no atom gets far, and the first stride that leaves damage is halved. Where an atom first went over 1.8 bonds and came back, at under two thirds of the threshold, the kicks 9.5% on either side are tried too.", "limits": "The nuclei are classical and start at rest, with no thermal or zero-point motion, which would blur the threshold. The electrons stay in their lowest state without spin, so excited states and doping play no part. The cell as a whole is neutral, though a vacancy and an interstitial in it can take opposite charges. Damage counts as lasting if it's still there at the end, however small the barrier to its healing, so much of it may not survive at room temperature. A stronger kick doesn't always leave more damage, and a narrow window of damage can be missed between the kicks that were tried, or below them.", "tests_of_the_method": "The cell's size, the friction and the rules for ending a trajectory were tested without DFT, on 180 thresholds in eight classical models of Si, diamond, SiC, GaN, CdTe, quartz and MgO, against longer runs in cells of about 4,000 atoms with no friction, and with the damage relaxed in both. Of the thresholds for any damage, 60% were the same and 86% within 20%, but 8% differed by over a factor of 1.5, and those for a vacancy and an interstitial did about as well. In the same models a search in steps of 9.5% found a lower window of damage in a tenth of the cases, a median 30% lower. The PAW files' errors at short range are from two free atoms' energy in r²SCAN, in VASP at 400 eV, less that with all electrons, in PySCF. Of 24 relaxed vacancy–interstitial pairs that were drawn at random (in Al2O3, AlN, GaAs, Ge, MgO, Si3N4, SiC, SiGe, SiO2), and run for 0.5 ps at about 250 K, 24 lasted. ", "lab_check": "In tetrahedral semiconductors this method passed its check against measurements. It sets r²SCAN's least threshold for a vacancy and an interstitial, over 10 to 16 directions, against one study's least threshold for each atom, as measured by irradiation with electrons: Si in Si, 10.4 against 12.9 eV (−19%, Loferski and Rappaport, Phys. Rev. 111, 432 (1958)); Ge in Ge, 9.52 against 14.5 eV (−34%, Loferski and Rappaport, Phys. Rev. 111, 432 (1958)); C in diamond, 31.1 against 35 eV (−11%, Phys. Rev. B 14, 3690 (1976)); C in SiC (3C), 18 against 21 eV (−14%, Limoge, C. R. Physique 9, 370 (2008)); As in GaAs, 10.4 against 10 eV (+4%, Barry et al., IEEE Trans. Nucl. Sci. 37, 1726 (1990)); P in InP, 10.4 against 8 eV (+30%, Massarani and Bourgoin, Phys. Rev. B 34, 2470 (1986)); Ga in GaN, 23.7 against 19 eV (+25%, IEEE Trans. Nucl. Sci. (2002)). The median error is 19%, against a pass mark of 25%. Of the 13 pairs whose measured values differ by a factor of 1.5 or more, 11 are in the right order, against a mark of 80%, and the error in their log ratios is 32% of those ratios' size, against a mark of 50%. Our rule for an empty site was changed after InP's first results had been seen. That is 7 of the 14 atoms that were planned, and the rest were left out for their cost and their little use in chips. Indium in InP wasn't among them, as its two measurements disagree (3 to 4 eV, and 6.7), but our 10.4 eV is at least 55% over both, and with 6.7 the pairs' order would just miss its mark. Our damage may be among any element and has to last only a picosecond or less, whereas a measurement is put down to one element, and sees only defects that last far longer.", "crystal_in_r²SCAN": {"name": "Ge (diamond structure)", "axes_in_which_directions_are_indexed_Å": {"a": [5.679, 0.0, 0.0], "b": [0.0, 5.679, 0.0], "c": [0.0, 0.0, 5.679]}, "volume_per_atom_Å³": 22.89, "masses_Da": {"Ge": 72.63}, "shortest_distance_between_the_supercell's_images_Å": 16.6, "the_struck_atom's_bonds_Å": {"Ge": [2.46, 2.46, 2.46, 2.46]}, "the_struck_atom's_Bader_charge": 0.0, "mean_Bader_charges": {"Ge": 0.0}}, "direction": {"name": "random direction 2, along [−1 0.19 0], 47° from pointing at a bonded neighbour", "unit_vector": [-0.982, 0.189, 0.0], "atoms_near_its_line": [{"element": "Ge", "ahead_Å": 1.12, "aside_Å": 2.19}, {"element": "Ge", "ahead_Å": 1.66, "aside_Å": 1.81}, {"element": "Ge", "ahead_Å": 3.33, "aside_Å": 2.25}, {"element": "Ge", "ahead_Å": 4.45, "aside_Å": 1.54}]}, "threshold_displacement_energy_in_r²SCAN": {"for_any_lasting_damage": {"eV": 19.7, "between_eV": [18.8, 20.6]}, "for_a_vacancy_and_an_interstitial": {"eV": 19.7, "between_eV": [18.8, 20.6]}, "about": "Each is the middle of the two kicks that it lies between. The second needs an empty site: one that is left over when as many sites as possible are each given an atom of their own, within 0.8 of their shortest bond, or 0.65 for an atom of another element that has a nearer site. The second is usually sought up to three times the first, or 153 eV. The first also counts switched bonds and swapped atoms, if they cost over 0.5 eV. Either counts damage among any of the crystal's elements, and not only the struck one."}, "kicks_tried_in_r²SCAN": [{"kick_eV": 6.91, "outcome": "no damage: the crystal healed", "farthest_move_of_the_struck_atom_Å": 1.69, "most_kinetic_energy_of_another_atom_eV": 1.1, "fs": 215, "steps": 37, "drift_in_energy_as_percent_of_the_kick": 0.2}, {"kick_eV": 8.29, "outcome": "no damage: the crystal healed", "farthest_move_of_the_struck_atom_Å": 2.17, "most_kinetic_energy_of_another_atom_eV": 1.8, "fs": 283, "steps": 52, "drift_in_energy_as_percent_of_the_kick": 0.0}, {"kick_eV": 9.95, "outcome": "no damage: the crystal healed", "farthest_move_of_the_struck_atom_Å": 2.71, "most_kinetic_energy_of_another_atom_eV": 1.3, "fs": 636, "steps": 113, "drift_in_energy_as_percent_of_the_kick": 0.1}, {"kick_eV": 11.9, "outcome": "no damage: the crystal healed", "farthest_move_of_the_struck_atom_Å": 3.18, "most_kinetic_energy_of_another_atom_eV": 1.5, "fs": 638, "steps": 119, "drift_in_energy_as_percent_of_the_kick": 0.0}, {"kick_eV": 14.3, "outcome": "no damage: the crystal healed", "farthest_move_of_the_struck_atom_Å": 3.53, "most_kinetic_energy_of_another_atom_eV": 1.6, "fs": 403, "steps": 87, "drift_in_energy_as_percent_of_the_kick": 0.0}, {"kick_eV": 17.2, "outcome": "no damage: the crystal healed", "farthest_move_of_the_struck_atom_Å": 3.81, "most_kinetic_energy_of_another_atom_eV": 2.4, "fs": 490, "steps": 96, "drift_in_energy_as_percent_of_the_kick": -0.2}, {"kick_eV": 18.8, "outcome": "no damage: the crystal healed, after 2 Ge atoms had changed places", "farthest_move_of_the_struck_atom_Å": 4.07, "most_kinetic_energy_of_another_atom_eV": 2.9, "fs": 585, "steps": 112, "drift_in_energy_as_percent_of_the_kick": -0.1}, {"kick_eV": 20.6, "outcome": "damage (empty sites: 1 Ge; atoms between sites or sharing one: 1 Ge)", "farthest_move_of_the_struck_atom_Å": 5.77, "most_kinetic_energy_of_another_atom_eV": 3.3, "stored_energy_eV": 6.12, "fs": 911, "steps": 157, "drift_in_energy_as_percent_of_the_kick": 0.0}], "course_of_the_weakest_damaging_kick_in_r²SCAN": {"kick_eV": 20.6, "columns": ["fs", "the struck atom's distance from its site, Å", "its kinetic energy, eV", "the cell's potential energy, eV"], "rows": [[5.9, 0.43, 19.54, 1.05], [9.04, 0.66, 18.3, 2.27], [12.3, 0.88, 16.8, 3.65], [17.47, 1.21, 14.73, 5.28], [26.73, 1.77, 13.12, 5.75], [40.26, 2.55, 11.89, 6.81], [58.25, 3.41, 5.87, 11.15], [89.33, 4.0, 0.34, 12.41], [131.09, 4.01, 0.07, 14.92], [200.33, 4.37, 0.59, 16.66], [301.17, 4.78, 0.46, 12.83], [446.43, 5.53, 0.03, 12.26], [663.52, 5.7, 0.1, 11.04]], "highest_potential_energy": {"eV": 17.77, "as_percent_of_the_kick": 86, "fs": 177.8, "the_struck_atom's_distance_from_its_site_Å": 4.18}, "most_kinetic_energy_of_another_atom": {"element": "Ge", "eV": 3.28, "fs": 97.5}, "closest_approaches_Å": {"Ge–Ge": 1.91}, "error_of_the_PAW_files_for_two_free_atoms_that_close_as_percent_of_the_kick": {"Ge–Ge": 0.1}}, "what_it_leaves_in_r²SCAN": {"kick_eV": 20.6, "the_struck_atom_ends": "on another site of its own element, 5.4 Å from its start", "empty_sites": [{"element": "Ge", "from_the_struck_atom's_site_Å": 4.02}], "atoms_out_of_place": 1, "those_atoms": [{"atom": "another Ge (number 46)", "moved_Å": 2.68, "nearest_site": "Ge", "from_that_site_Å": 2.32, "from_the_nearest_empty_site_or_its_periodic_image_Å": 6.19, "neighbours_Å": [["Ge", 2.56], ["Ge", 2.58], ["Ge", 2.65], ["Ge", 2.67], ["Ge", 2.87], ["Ge", 2.89], ["Ge", 2.91], ["Ge", 2.94]]}], "atoms_that_took_a_like_atom's_site": 3, "stored_energy_eV": 6.12, "stored_as_percent_of_the_kick": 30}, "energies_by_method": {"about": "Single points in VASP, without spin, on the r²SCAN structures from the kick of 20.6 eV, each less the perfect cell's energy in the same method. They show how far the methods agree on the energies behind the threshold, and aren't thresholds themselves.", "potential_energy_of_its_highest_frame": {"r²SCAN": {"eV": 17.77}, "PBEsol": {"eV": 14.63, "percent_over_r²SCAN": -17.7}, "RPBE": {"eV": 15.24, "percent_over_r²SCAN": -14.3}, "HSE06": {"eV": 18.2, "percent_over_r²SCAN": 2.4}, "with_other_settings": {"r²SCAN on four k-points": {"eV": 17.65, "percent_over_r²SCAN": -0.7}, "r²SCAN at 500 eV, with the PAW files Ge_d_GW": {"eV": 17.74, "percent_over_r²SCAN": -0.2}}, "the_methods_agree_on_its_sign": true}, "energy_stored_in_the_relaxed_damage": {"r²SCAN": {"eV": 6.12}, "PBEsol": {"eV": 4.57, "percent_over_r²SCAN": -25.4}, "RPBE": {"eV": 4.58, "percent_over_r²SCAN": -25.2}, "HSE06": {"eV": 6.32, "percent_over_r²SCAN": 3.2}, "with_other_settings": {"r²SCAN on four k-points": {"eV": 6.15, "percent_over_r²SCAN": 0.5}, "r²SCAN at 500 eV, with the PAW files Ge_d_GW": {"eV": 6.11, "percent_over_r²SCAN": -0.2}}, "the_methods_agree_on_its_sign": true}, "spin": "In r²SCAN, a start from parallel moments on the atoms around the damage finds no lower state with spin."}, "projectiles_from_r²SCAN's_threshold_for_any_damage": {"about": "The least energy with which each could hand a free atom of this element 19.7 eV, in one head-on collision. These aren't a real ion's thresholds: it loses energy on its way in and pushes on several atoms at once, but in a compound can hand on more by way of another element's atom.", "ions_eV": {"H": 365.0, "He": 99.5, "B": 43.7, "F": 30.0, "Ar": 21.5, "As": 19.7, "Xe": 21.5}, "electron_keV": 452.0}, "structures": {"about": "Lengths are in Å, positions are Cartesian, and atoms are counted from 0.", "primitive_cell": {"symbols": ["Ge", "Ge"], "cell": [[0.0, 2.8393, 2.8393], [2.8393, 0.0, 2.8393], [2.8393, 2.8393, 0.0]], "positions": [[4.259, 4.259, 4.259], [5.6786, 5.6786, 5.6786]]}, "struck_atom_of_the_primitive_cell": 0, "supercell_in_primitive_vectors": [[-5, 2, 2], [-2, 5, -1], [-1, -2, -2]], "struck_atom_of_the_supercell": {"number": 0, "starts_at": [12.777, -18.455, -4.259]}, "supercell_after_the_kick_of_20.6_eV": {"symbols": ["Ge", "Ge", "Ge", "Ge", "Ge", "Ge", "Ge", "Ge", "Ge", "Ge", "Ge", "Ge", "Ge", "Ge", "Ge", "Ge", "Ge", "Ge", "Ge", "Ge", "Ge", "Ge", "Ge", "Ge", "Ge", "Ge", "Ge", "Ge", "Ge", "Ge", "Ge", "Ge", "Ge", "Ge", "Ge", "Ge", "Ge", "Ge", "Ge", "Ge", "Ge", "Ge", "Ge", "Ge", "Ge", "Ge", "Ge", "Ge", "Ge", "Ge", "Ge", "Ge", "Ge", "Ge", "Ge", "Ge", "Ge", "Ge", "Ge", "Ge", "Ge", "Ge", "Ge", "Ge", "Ge", "Ge", "Ge", "Ge", "Ge", "Ge", "Ge", "Ge", "Ge", "Ge", "Ge", "Ge", "Ge", "Ge", "Ge", "Ge", "Ge", "Ge", "Ge", "Ge", "Ge", "Ge", "Ge", "Ge", "Ge", "Ge", "Ge", "Ge", "Ge", "Ge", "Ge", "Ge", "Ge", "Ge", "Ge", "Ge", "Ge", "Ge", "Ge", "Ge", "Ge", "Ge", "Ge", "Ge", "Ge", "Ge", "Ge", "Ge", "Ge", "Ge", "Ge", "Ge", "Ge", "Ge", "Ge", "Ge", "Ge", "Ge", "Ge", "Ge", "Ge", "Ge", "Ge", "Ge", "Ge", "Ge", "Ge", "Ge", "Ge", "Ge", "Ge", "Ge", "Ge", "Ge", "Ge", "Ge", "Ge", "Ge", "Ge", "Ge"], "cell": [[11.3572, -8.5179, -8.5179], [11.3572, -8.5179, 8.5179], [-11.3572, -8.5179, -8.5179]], "positions": [[7.33, -18.4, -4.14], [14.13, -17.05, -2.83], [18.45, -15.62, -1.42], [19.88, -14.2, -0.01], [7.1, -12.76, -9.95], [8.51, -11.35, -8.51], [9.96, -12.76, -7.1], [11.37, -11.34, -5.68], [9.91, -15.63, -4.23], [11.37, -14.2, -2.86], [12.79, -12.77, -4.26], [14.23, -11.35, -2.87], [12.66, -15.7, -1.39], [14.16, -14.25, -0.04], [15.59, -12.8, -1.43], [17.05, -11.39, -0.03], [18.45, -9.93, -1.43], [19.91, -8.54, -0.02], [18.46, -12.78, 1.41], [19.89, -11.39, 2.84], [21.31, -9.94, 1.44], [22.71, -8.5, 2.86], [4.22, -9.94, -9.94], [5.66, -8.53, -8.53], [7.09, -9.94, -7.1], [8.51, -8.53, -5.68], [9.93, -7.1, -7.09], [11.36, -5.69, -5.68], [7.1, -12.76, -4.27], [8.52, -11.36, -2.84], [9.94, -9.94, -4.26], [11.37, -8.52, -2.84], [12.79, -7.1, -4.26], [14.13, -5.63, -2.83], [9.93, -12.8, -1.43], [11.35, -11.35, -0.03], [12.8, -9.95, -1.43], [14.2, -8.5, -0.01], [15.59, -7.06, -1.44], [17.02, -5.65, -0.02], [12.72, -12.85, 1.36], [14.15, -11.42, 2.78], [15.66, -9.92, 1.36], [17.19, -8.43, 2.8], [18.56, -7.01, 1.34], [19.91, -5.65, 2.86], [15.78, -9.99, 4.3], [20.32, -8.7, 5.95], [1.3, -9.9, -7.19], [2.78, -8.54, -5.73], [4.23, -7.12, -7.11], [5.7, -5.72, -5.71], [4.22, -9.94, -4.28], [5.66, -8.53, -2.85], [7.1, -7.12, -4.25], [8.54, -5.7, -2.86], [9.97, -4.26, -4.24], [12.64, -1.45, -4.16], [7.09, -9.94, -1.42], [8.51, -8.52, -0.01], [9.96, -7.11, -1.41], [11.36, -5.67, 0.02], [12.65, -4.18, -1.45], [14.13, -2.82, -0.01], [7.1, -12.77, 1.43], [8.52, -11.35, 2.84], [9.93, -9.94, 1.41], [11.34, -8.5, 2.83], [12.78, -7.1, 1.42], [14.18, -5.65, 2.83], [15.59, -4.23, 1.4], [17.02, -2.84, 2.83], [12.73, -9.94, 4.27], [14.15, -8.45, 5.75], [15.65, -7.02, 4.26], [17.13, -5.7, 5.72], [18.6, -7.18, 7.06], [19.87, -5.68, 8.54], [-1.39, -7.11, -7.11], [-0.02, -5.69, -5.66], [1.43, -7.11, -4.27], [2.83, -5.71, -2.81], [4.29, -4.34, -4.24], [5.86, -2.95, -2.71], [1.44, -9.94, -1.41], [2.85, -8.51, 0.01], [4.29, -7.1, -1.41], [5.73, -5.67, 0.01], [7.34, -4.27, -1.25], [8.93, -2.63, -0.18], [11.01, -2.68, -2.66], [11.02, -0.16, -0.19], [4.22, -9.94, 1.46], [5.66, -8.53, 2.85], [7.1, -7.12, 1.44], [8.52, -5.68, 2.84], [9.91, -4.25, 1.41], [11.36, -2.85, 2.82], [7.09, -9.94, 4.26], [8.51, -8.52, 5.68], [9.93, -7.09, 4.26], [11.34, -5.65, 5.67], [12.78, -4.24, 4.26], [14.21, -2.85, 5.68], [12.72, -7.03, 7.17], [14.23, -5.66, 8.54], [15.65, -4.27, 7.1], [17.02, -2.83, 8.54], [-1.42, -4.26, -4.25], [-0.01, -2.85, -2.82], [-1.4, -7.1, -1.44], [0.0, -5.69, 0.01], [1.42, -4.26, -1.41], [2.84, -2.86, 0.03], [4.3, -1.42, -1.33], [5.78, 0.01, 0.02], [1.43, -7.1, 1.42], [2.84, -5.68, 2.84], [4.29, -4.26, 1.43], [5.75, -2.83, 2.8], [7.24, -1.47, 1.34], [8.52, 0.02, 2.82], [4.23, -7.11, 4.27], [5.67, -5.69, 5.67], [7.1, -4.27, 4.26], [8.52, -2.83, 5.67], [9.94, -1.42, 4.24], [11.37, -0.02, 5.67], [9.93, -4.24, 7.1], [11.37, -2.84, 8.52], [12.78, -4.26, 9.96], [14.13, -2.82, 11.42], [-1.43, -1.41, -1.41], [-0.02, 0.0, 0.02], [1.43, -1.4, 1.43], [2.87, 0.0, 2.84], [4.29, 1.42, 1.42], [5.68, 2.86, 2.85], [4.3, -1.42, 4.23], [5.67, 0.02, 5.68], [7.1, 1.42, 4.26], [8.52, 2.84, 5.68], [4.23, 4.27, 4.27], [5.66, 5.69, 5.68]]}}, "run_times": ["r²SCAN relaxation of the crystal's own cell in VASP (2 atoms): 81 s on 16 vCPUs (AMD EPYC).", "r²SCAN relaxation in VASP (144 atoms): 297 s on 32 vCPUs (AMD EPYC).", "a leg of a r²SCAN trajectory in VASP, 12 runs (144 atoms): 1,392 to 3,729 s each on 32 vCPUs (AMD EPYC, Intel Xeon).", "r²SCAN relaxation after a trajectory, in VASP (144 atoms): 741 s on 32 vCPUs (Intel Xeon).", "single points in VASP (r²SCAN, PBEsol, RPBE), 3 runs (144 atoms): 89 to 170 s each on 32 vCPUs (Intel Xeon).", "single point in VASP (r²SCAN), 7 runs (144 atoms): 193 to 3,511 s each on 32 vCPUs (AMD EPYC, Intel Xeon).", "single points in VASP (r²SCAN, HSE06), 3 runs (144 atoms): 1,159 to 1,594 s each on 32 vCPUs (AMD EPYC, Intel Xeon).", "r²SCAN single point in VASP, with Bader's charges by critic2 (144 atoms): 117 s on 32 vCPUs (AMD EPYC)."]}